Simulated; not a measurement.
{"formula": "MnAl", "space_group": "Pnma", "property": "orbital make-up of the electronic states", "method": {"name": "r²SCAN, with Löwdin's projections of the states", "program": "our DFT code", "known_error": "In our tests on 61 crystals, our DFT code and VASP agreed within 0.05 eV on a centre and 1 point on a share nine times in ten, but another choice of orbitals often changes a share by 10 to 60% of itself, and typically moves a centre by 0.1 eV, or by 0.3 for an early metal's d and 0.7 for a metal's p."}, "notes": ["Our DFT code projects the states on free atoms' orbitals, made orthogonal by Löwdin's method, and our own script averages over energy, so counts and shares are approximate.", "A shell's centre is the mean energy of the middle 80% of its filled states, over all its element's atoms, and its marks are the means around their 10% and 90% points. Its count includes its share of the bonds, so a formally empty shell has one too.", "Energies are from the Fermi level, and states are counted down to −12 eV, or −17 for Al 3p. A shell may have gaps between its marks, so its centre is a mean and needn't be a level. Weight in a distant band can pull a mark far out, and the centre too.", "Densities of states are of both spins, and are converged to about 5%, except beside narrow peaks and in dips. Those at the Fermi level are averaged over about 0.1 eV, so beside a steep edge they take in its tail.", "The rest of the states lies in shells that aren't named, such as most elements' outer s, or in no orbital, as between the atoms. Most metals' empty p shells aren't projected on, so their neighbours' counts and shares take in part of that weight.", "The remaining notes are on the crystal's structure and ground state.", "r²SCAN can give a metal moments that are too large, or that the real one lacks, and can choose the wrong order.", "r²SCAN's large moments on Mn made several metals' volumes over 5% too large in our tests."], "caution": "The crystal's structure or ground state is in some doubt; see the notes after the results.", "structure": {"cell": {"a": 4.898, "b": 4.354, "c": 5.239}, "sites": [["Mn", "4c", 0.1112, 0.25, 0.1276], ["Al", "4c", 0.0973, 0.25, 0.6259]], "relaxed_in": "r²SCAN", "starting_structure": "a calculated one from the Alexandria database"}, "values": {"filled_shells": {"Mn 3d": {"electrons_per_atom": 5.8, "centre_eV": -2.48, "lower_mark_eV": -4.3, "upper_mark_eV": -0.8}, "Al 3p": {"electrons_per_atom": 2.5, "centre_eV": -3.76, "lower_mark_eV": -7.5, "upper_mark_eV": -0.9}}, "states_at_the_fermi_level_per_eV_per_atom": 0.42, "mean_states_per_eV_per_atom_in_ranges_from_the_fermi_level": {"−1.5 to 0 eV": 0.63, "−0.3 to 0 eV": 0.38, "0 to 0.3 eV": 0.41, "0 to 1.5 eV": 0.52}, "shares_at_the_fermi_level_percent": {"Mn 3d": 65, "Al 3p": 23, "the rest": 12}, "states_at_the_fermi_level_per_eV_per_atom_of_its_element": {"Mn 3d": 0.55, "Al 3p": 0.2}}, "ground_state": {"method": "r²SCAN", "program": "our DFT code", "energy_above_hull_meV_per_atom": 44, "magnetic_order": "ferromagnetic"}, "notes_on_the_results": {"notes": ["Within 1.5 eV of the Fermi level the density of states, per eV and atom and averaged over about 0.1 eV, is highest (0.84) at −0.80 eV. Within 1.5 eV of the Fermi level it is lowest (0.35) at +0.30 eV.", "The remaining notes are on the crystal's structure and ground state.", "The crystal lies 44 meV per atom above another structure of this formula, one from the Materials Project in space group P4/mmm."]}, "run_times": {"this_property": ["Our DFT code, r²SCAN single point with density of states (8 atoms, 392 k-points, 2,730-point k-mesh for the density of states, spin-polarised): 27 s on 16 vCPUs (AMD EPYC)."]}}